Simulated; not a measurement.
{"formula": "Tl3PS4", "space_group": "Pnma", "property": "the band gap in LAK, TASK, mTASK or HLE17, semilocal stand-ins for a hybrid", "method": {"name": "a meta-GGA made for gaps, starting from the crystal as relaxed in r²SCAN+rVV10", "program": "VASP 6.6.1", "settings": {"functional": "mTASK"}, "run_in": "mTASK", "in_general": "Each meta-GGA is self-consistent on the ground state's structure and magnetic order, without spin–orbit coupling. Against measured gaps, our mean signed errors for s–p semiconductors and for insulators over 4.5 eV were: TASK +0.1 and −0.5 eV, mTASK +0.4 and +0.5, LAK −0.2 and −2.4, HLE17 −0.3 and −1.7, and r²SCAN −0.6 and −2.5. All were low for oxides with empty d shells, and TASK averaged −0.7 in oxides and fluorides. VASP gives the levels, and our own scripts find the band edges. Any check in GPAW calls Libxc through a wrapper of our own for LAK and HLE17, and makes some of its PAW files afresh.", "caveats": ["With Tl, Pb or Bi, mTASK's gaps lay 1.0 eV over the measured ones on average in our six tests, partly for want of spin–orbit coupling."]}, "notes": ["With Tl, Pb or Bi, mTASK's gaps lay 1.0 eV over the measured ones on average in our six tests, partly for want of spin–orbit coupling."], "values": {"band_gap_in_mTASK_in_eV": 3.31, "excess_of_the_least_direct_gap_over_the_band_gap_in_mTASK_in_eV": 0.02}, "structure": {"cell": {"a": 8.758, "b": 10.754, "c": 8.992}, "sites": [["Tl", "4c", 0.1172, 0.25, 0.1114], ["Tl", "8d", 0.0571, 0.5474, 0.3029], ["P", "4c", 0.2222, 0.25, 0.5284], ["S", "4c", 0.0068, 0.25, 0.4396], ["S", "4c", 0.2003, 0.25, 0.7576], ["S", "8d", 0.161, 0.5939, 0.9659]], "relaxed_in": "r²SCAN+rVV10", "starting_structure": "a measured one from the Crystallography Open Database"}, "notes_on_the_results": {"notes": ["Band gap in mTASK, by VASP, on the structure that r²SCAN+rVV10 gave: 3.31 eV, indirect, from Γ to a point near k = (0, 0.22, 0). At their nearest, the two edges' k-points lie 0.13 Å⁻¹ apart. The least direct gap is 3.33 eV, at Γ. Here k is in the reciprocal axes of the conventional cell.", "Band gap in r²SCAN+rVV10 itself, by our DFT code in the ground state: 2.20 eV, direct, at a point near k = (0, 0, 0.17)."]}, "run_times": {"this_calculation": ["VASP, mTASK ground state and band-edge search (32 atoms, 3×3×3 k-mesh): 33 min on 16 vCPUs (Intel Xeon)."]}}